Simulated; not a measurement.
{"formula": "PdPt4InGe", "space_group": "P4/mmm", "property": "electric field gradients and quadrupole couplings", "method": {"name": "r²SCAN", "program": "our DFT code", "known_error": "These runs use's own PAW data, which differ from the ground state's."}, "notes": ["The gradients are for atoms at rest. Vzz is the tensor's principal value of largest size. A coupling is the size of eQVzz/h, for the isotope's tabulated quadrupole moment Q (Stone, IAEA, INDC(NDS)-0833, 2021).", "Spin–orbit coupling is left out, which can move the gradients at and beside Pt and In. In our tests it moved some heavy elements' by next to nothing, and Bi's in Bi₂Se₃ by over half.", "We haven't compared a gradient at Pt with measurement, so the known error doesn't cover it."], "caution": "Some of these results are doubtful; see the notes after them.", "structure": {"cell": {"a": 3.991, "c": 7.151}, "sites": [["Pd", "1a", 0, 0, 0], ["Pt", "4i", 0, 0.5, 0.2863], ["In", "1c", 0.5, 0.5, 0], ["Ge", "1b", 0, 0, 0.5]], "relaxed_in": "r²SCAN", "starting_structure": "a calculated one from the Open Quantum Materials Database"}, "values": {"sites": {"Pd": {"Vzz_1e21_V_per_m2": -4.92, "asymmetry": 0.0, "isotope": "105Pd", "quadrupole_coupling_size_MHz": 78.5, "highest_NQR_line_MHz": 23.5}, "Pt": {"Vzz_1e21_V_per_m2": -6.53, "asymmetry": 0.72, "Vzz_axis": "at right angles to c"}, "In": {"Vzz_1e21_V_per_m2": -1.85, "asymmetry": 0.0, "isotope": "115In", "quadrupole_coupling_size_MHz": 34.6, "highest_NQR_line_MHz": 5.76}, "Ge": {"Vzz_1e21_V_per_m2": 0.25, "asymmetry": 0.0, "isotope": "73Ge", "quadrupole_coupling_size_MHz": 1.16, "highest_NQR_line_MHz": 0.194}}}, "ground_state": {"method": "r²SCAN", "program": "our DFT code", "energy_above_hull_meV_per_atom": 0, "magnetic_order": "none"}, "notes_on_the_results": {"notes": ["By Löwdin's projections in our DFT code, Pt's d orbitals hold 9.06 electrons, and dxy + dx²−y² − (dxz + dyz)/2 − dz² is +0.12, with z along the axis of Vzz. These counts move charge from anions to cations, so they compare only between sites with like neighbours, and to about 0.03 electron. A positive imbalance makes Vzz more positive, but uneven p orbitals, which aren't counted, often outweigh it.", "The gradient at Pd and Pt is what is left of large parts that cancel. In our repeats of gradients over 0.3 × 10²¹ V/m² that passed our other checks, our DFT code's and VASP's sizes differed by over a quarter at 3 of 36 sites of Pd.", "At Pd, In and Ge, a coarser mesh of k-points may change the gradient by up to a quarter, or by 0.04 × 10²¹ V/m² where it is small."]}, "run_times": {"this_property": ["Our DFT code, r²SCAN single point with electric field gradients (7 atoms, 3,468 k-points): 31 s on 4 vCPUs (Intel Xeon).", "Our DFT code, r²SCAN single point with electric field gradients on a coarser k-mesh as a check (7 atoms, 1,536 k-points): 48 s on 4 vCPUs (Intel Xeon).", "Our DFT code, r²SCAN single point (7 atoms, 810 k-points): 18 s on 4 vCPUs (AMD EPYC).", "Together these used 6.5 vCPU-minutes."]}}